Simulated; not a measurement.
{"formula": "Sc6CoRu", "space_group": "I4/mmm", "property": "Bader charges", "method": {"name": "r²SCAN, with Bader's analysis of the density", "program": "our DFT code", "known_error": "In our tests on over 100 crystals, our DFT code's and VASP's mean charges of an element differed by 0.01 e in the median, and by about 0.3 e at most, in perchlorates, where our DFT code's match a calculation with all the electrons."}, "notes": ["Sites are numbered by element in the order of the structure's list, and are given only where an element's atoms differ by 0.05 e or more.", "A Bader charge is not an oxidation state: in a salt it's usually smaller, and in an alloy it also counts how the atoms share the space.", "Our own script averages the atoms' charges, and gives any maximum of the density on a bond between two like atoms of a non-metal or metalloid to those atoms.", "Electrons between the atoms, as in an electride, count as an atom's unless the density has a maximum there.", "The remaining notes are on the crystal's structure and ground state.", "r²SCAN puts the magnetic metals Cr, Fe and Co too low in energy beside many of their compounds, so one that has been made can seem unstable, most of all where that element is among its competing phases.", "r²SCAN can give a metal moments that are too large, or that the real one lacks, and can choose the wrong order."], "values": {"mean_charges_e": {"Sc": 0.76, "Co": -1.86, "Ru": -2.71}, "charges_of_unlike_sites_e": {"Sc1": -0.1, "Sc2": 1.19}, "mean_basin_volumes_Å3": {"Sc": 18.2, "Co": 25.3, "Ru": 31.6}}, "structure": {"cell": {"a": 4.588, "c": 15.771}, "sites": [["Sc", "4e", 0, 0, 0.2518], ["Sc", "8g", 0, 0.5, 0.0958], ["Co", "2a", 0, 0, 0], ["Ru", "2b", 0, 0, 0.5]], "relaxed_in": "r²SCAN", "starting_structure": "a calculated one from the Alexandria database"}, "ground_state": {"method": "r²SCAN", "program": "our DFT code", "energy_above_hull_meV_per_atom": 33, "magnetic_order": "ferromagnetic"}, "run_times": {"this_property": ["Our DFT code, r²SCAN single point with Bader charges (8 atoms, 512 k-points, spin-polarised): 82 s on 4 vCPUs (AMD EPYC)."]}}